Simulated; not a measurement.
{"material": "amorphous Zn₅₄Mg₂₇Al₁₉ oxide", "nominal_atomic_percent": {"Al": 9.07, "Mg": 12.89, "O": 52.27, "Zn": 25.78}, "how_its_cells_were_made": "The learned potential PET-MAD-S 1.6 cooled 6 melts of about 100 atoms (starting temperature 3100 to 3800 K) at 68 to 83 K/ps, with its pressure corrected to DFT's, to 45% of their starting temperature, and then to 300 K in a few ps. VASP, in r²SCAN+rVV10 without spin, then relaxed each glass's atoms and volume at 0 K. Springs kept the hot anions from pairing. So fast a quench leaves more disorder than a real glass has, and the composition may really crystallise or unmix.", "cell": "Number 4 of 6. One cell's values scatter about the glass's.", "atoms_in_the_cell": {"Al": 8, "Mg": 13, "O": 51, "Zn": 26}, "structure": {"method": "A learned potential's quench, last relaxed in r²SCAN+rVV10 by our DFT code.", "cubic_cell_side_angstrom": 10.479, "positions_angstrom": {"Al": [[7.24, 3.43, 5.14], [9.17, 0.35, 5.66], [9.84, 8.73, 3.33], [8.51, 10.37, 0.94], [9.84, 10.11, 8.64], [5.63, 4.77, 9.69], [5.41, 9.95, 1.32], [2.1, 1.31, 2.21]], "Mg": [[2.02, 5.0, 6.17], [6.98, 9.41, 3.73], [6.53, 1.33, 6.67], [9.43, 1.45, 3.09], [6.9, 8.52, 6.74], [2.45, 8.45, 1.86], [4.27, 7.65, 4.71], [1.28, 1.84, 6.57], [4.42, 6.16, 1.89], [7.75, 5.24, 7.18], [1.39, 1.51, 9.76], [7.48, 7.45, 1.7], [4.0, 3.03, 1.37]], "O": [[10.13, 9.34, 5.02], [0.61, 7.66, 2.79], [0.43, 3.65, 6.7], [7.06, 4.28, 0.18], [3.01, 4.73, 1.45], [6.04, 8.29, 5.01], [7.87, 2.94, 6.74], [3.68, 6.32, 5.95], [10.22, 4.8, 1.21], [7.95, 0.58, 4.19], [6.06, 5.1, 8.07], [7.78, 10.29, 6.71], [8.42, 10.34, 9.66], [4.59, 3.33, 9.81], [9.12, 5.46, 8.56], [3.33, 7.2, 3.11], [10.08, 8.42, 8.2], [1.74, 7.34, 0.27], [8.77, 7.13, 0.35], [5.84, 2.95, 2.18], [5.83, 2.32, 5.11], [0.63, 10.27, 9.83], [8.39, 3.5, 3.79], [5.31, 10.41, 3.04], [8.4, 1.66, 1.28], [1.26, 4.66, 4.2], [2.14, 10.17, 2.9], [2.73, 1.03, 5.54], [10.34, 1.56, 4.89], [1.12, 6.82, 5.97], [4.73, 6.14, 10.35], [3.14, 9.08, 5.48], [6.31, 6.15, 2.55], [2.56, 1.59, 8.22], [4.25, 8.79, 0.81], [9.69, 10.04, 2.19], [3.55, 3.71, 6.38], [5.72, 0.72, 0.11], [7.1, 9.38, 1.5], [2.21, 5.07, 8.51], [6.67, 5.04, 5.38], [3.28, 2.27, 3.1], [5.22, 0.57, 7.88], [6.53, 8.24, 8.68], [10.15, 0.74, 7.28], [8.17, 7.06, 6.47], [3.2, 8.71, 8.36], [2.83, 1.52, 0.61], [0.6, 2.25, 2.15], [8.31, 7.89, 3.44], [10.41, 2.83, 9.4]], "Zn": [[1.51, 8.64, 9.37], [7.22, 6.71, 4.57], [7.09, 4.41, 2.45], [9.97, 7.65, 6.37], [8.73, 5.17, 10.42], [4.18, 1.3, 9.49], [9.84, 2.91, 0.75], [6.73, 2.36, 0.51], [1.38, 4.18, 2.34], [3.51, 10.4, 7.11], [3.77, 0.04, 4.12], [10.26, 3.56, 4.77], [1.46, 10.02, 4.83], [6.6, 10.16, 9.0], [6.38, 1.57, 3.38], [2.7, 5.69, 10.25], [4.98, 5.09, 6.5], [4.71, 7.95, 9.52], [0.37, 4.68, 8.5], [2.63, 7.64, 6.89], [0.08, 6.77, 1.11], [1.67, 6.59, 4.03], [9.44, 2.6, 7.74], [3.78, 2.67, 4.86], [3.3, 3.44, 8.26], [8.47, 7.47, 8.9]]}}, "density": {"method": "The volume that VASP's r²SCAN+rVV10 gave after the learned potential's quench.", "known_error": "It was 4% from the measured density (root mean square) in 45 oxide glasses and dense films.", "g_per_cm3": 4.4}, "thermal_conductivity": {"method": "Calculated by the harmonic theory of Allen and Feldman, in r²SCAN+rVV10 without spin, by our plane-wave PAW DFT code. That relaxed the cell's atoms again at its volume, to 0.003 eV/Å, and found its force constants by perturbation theory, at 500 eV and Γ. They were interpolated to 4×4×4 wavevectors, with the long-ranged forces of the Born charges. A mode's diffusivity sums its couplings to the others by the heat flux, and we gave that sum's delta function a Gaussian's standard deviation of 1.2 meV, which is four spacings of the lower half of the modes. The modes have Bose–Einstein statistics, and the structure is frozen at every temperature. Anharmonicity, the long free paths of sound waves, any electrons' heat and a film's interfaces are left out.", "known_error": "It usually reads low, and it failed its check on films. For about 55 bulk oxide glasses at room temperature, it gave a median 0.8 of the measured value, and 0.65 to 1.1 for eight in ten. About a quarter of those were measured as diffusivities, which we multiplied by our own heat capacities. For 19 oxide and nitride films the median was 0.8 too, but that range was 0.5 to 1.6, and it predicted the changes between one laboratory's films no better than assuming none. In–Zn and In–Ga–Zn oxides read 0.45 to 0.75, and no oxide of Hf or Zr could be checked. Other temperatures are nearly unchecked, and the cold values can be much lower still, as Si₃N₄'s was at 100 K.", "at_300_k_w_per_m_k": 0.897, "along_x_y_and_z_at_300_k_w_per_m_k": [0.906, 0.828, 0.958], "by_temperature_w_per_m_k": {"100 K": 0.466, "150 K": 0.637, "200 K": 0.758, "250 K": 0.84, "300 K": 0.897, "400 K": 0.967, "500 K": 1.0, "600 K": 1.03}}, "dielectric_response": {"method": "Perturbation theory in r²SCAN+rVV10 by our DFT code, on a shifted 2×2×2 mesh, with the ions' part from the harmonic modes at Γ. One soft mode can dominate that part in a cell.", "known_error": "These weren't themselves checked against measurements. In 356 oxide cells both constants were a median 2% above those of a method in VASP, whose static constant erred by about 25% against measured oxides. That one was 1.6 to 1.8 times too high for five of nine films with much La or Zr, and only 0.4 to 0.6 of the four highest measured constants, those of Nb₂O₅, SrTa₂O₆, LaLuO₃ and a bismuth borate.", "electronic_dielectric_constant": 3.47, "static_dielectric_constant": 11.1, "mean_born_charges_e": {"Al": 2.65, "Mg": 1.96, "O": -1.95, "Zn": 2.03}}, "run_times": ["r²SCAN+rVV10 relaxation, perturbation theory with a field and Allen–Feldman sums in our DFT code (98 atoms): 476 s on 16 vCPUs (AMD EPYC)."]}